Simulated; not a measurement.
{"formula": "BaPt2AlSn", "space_group": "P2_1/m", "property": "electric field gradients and quadrupole couplings", "method": {"name": "r²SCAN", "program": "dft", "known_error": "These runs use's own PAW data, which differ from the ground state's."}, "notes": ["The gradients are for atoms at rest. Vzz is the tensor's principal value of largest size. A coupling is the size of eQVzz/h, for the isotope's tabulated quadrupole moment Q (Stone, IAEA, INDC(NDS)-0833, 2021). A site's number counts its element's sites in the structure's order.", "Spin–orbit coupling is left out, which can move the gradients at and beside Pt and Sn. In our tests it moved some heavy elements' by next to nothing, and Bi's in Bi₂Se₃ by over half."], "caution": "Some of these results are doubtful; see the notes after them.", "structure": {"cell": {"a": 4.704, "b": 4.573, "c": 10.649, "beta": 91.74}, "sites": [["Ba", "2e", 0.2328, 0.25, 0.2528], ["Pt", "2e", 0.2631, 0.25, 0.6085], ["Pt", "2e", 0.8052, 0.25, 0.0014], ["Al", "2e", 0.7553, 0.25, 0.5005], ["Sn", "2e", 0.2954, 0.25, 0.8764]], "relaxed_in": "r²SCAN", "starting_structure": "a guess, made by putting other elements into a known structure and scaling its cell"}, "values": {"sites": {"Ba": {"Vzz_1e21_V_per_m2": -4.25, "asymmetry": 0.14, "isotope": "137Ba", "quadrupole_coupling_size_MHz": 24.3, "highest_NQR_line_MHz": 12.2}, "Pt1": {"Vzz_1e21_V_per_m2": 7.14, "asymmetry": 0.57, "Vzz_axis": "along b"}, "Pt2": {"Vzz_1e21_V_per_m2": 13.8, "asymmetry": 0.53, "Vzz_axis": "at 63° to its shortest bond (to Sn)"}, "Al": {"Vzz_1e21_V_per_m2": 1.23, "asymmetry": 0.01, "isotope": "27Al", "quadrupole_coupling_size_MHz": 4.35, "highest_NQR_line_MHz": 1.31}, "Sn": {"Vzz_1e21_V_per_m2": 4.15, "asymmetry": 0.19}}}, "ground_state": {"method": "r²SCAN", "program": "dft", "energy_above_hull_meV_per_atom": 137, "magnetic_order": "none"}, "notes_on_the_results": {"notes": ["By Löwdin's projections in the DFT code, Pt1's d orbitals hold 9.11 electrons, and dxy + dx²−y² − (dxz + dyz)/2 − dz² is +0.02, with z along the axis of Vzz; Pt2's d orbitals hold 9.10 electrons, and dxy + dx²−y² − (dxz + dyz)/2 − dz² is −0.05, with z along the axis of Vzz. These counts move charge from anions to cations, so they compare only between sites with like neighbours, and to about 0.03 electron. A positive imbalance makes Vzz more positive, but uneven p orbitals, which aren't counted, often outweigh it.", "The gradient at Pt1 and Pt2 is what is left of large parts that cancel.", "At Ba, Al and Sn, a coarser mesh of k-points may change the gradient by up to a quarter, or by 0.04 × 10²¹ V/m² where it is small.", "We haven't compared a gradient at Pt1 and Pt2 with measurement, so the known error doesn't cover it."]}, "run_times": {"this_property": ["r²SCAN single point with electric field gradients (10 atoms, 1,728 k-points): 70 s on 16 vCPUs (Intel Xeon).", "r²SCAN single point with electric field gradients on a coarser k-mesh as a check (10 atoms, 800 k-points): 2.5 min on 4 vCPUs (Intel Xeon).", "r²SCAN single point (10 atoms, 384 k-points): 18 s on 16 vCPUs (AMD EPYC).", "Together these used 34 vCPU-minutes."]}}